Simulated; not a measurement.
{"formula": "NaFe2O3", "space_group": "P2_1/m", "property": "band gap", "method": {"name": "HSE06, without phonons or spin–orbit coupling", "program": "dft", "known_error": "In our tests on 44 magnetic insulators of 3d metals, HSE06 missed the measured gap, mostly an edge of absorption, by 0.7 eV on average, and was usually too wide."}, "notes": ["Those differ slightly, which adds to the error of any difference between the runs, and can by itself fail a check.", "The least direct gap is taken within one spin.", "Coordinates of k are in the reciprocal axes of the conventional cell.", "The remaining notes are on the crystal's structure and ground state.", "r²SCAN+U can choose the wrong magnetic order, or give one to a crystal that really has none.", "With a U, an order of the d orbitals can distort a crystal far more than it really does."], "caution": "The crystal's structure or ground state is in some doubt; see the notes after the results.", "values": {"band_gap_eV": 1.2, "gap_type": "between opposite spins", "valence_top_at": "zone-boundary point k = (0.5, 0, −0.5)", "conduction_bottom_at": "zone-boundary point k = (0.5, 0, 0)", "least_direct_gap_eV": 2.44, "least_direct_gap_at": "zone-boundary point k = (0.5, 0, 0)", "sizes_of_the_largest_moments_within_atomic_spheres_μB": {"Fe": 3.95, "O": 0.21}}, "structure": {"cell": {"a": 5.401, "b": 3.051, "c": 7.703, "beta": 90.55}, "sites": [["Na", "2e", 0.2448, 0.25, 0.0037], ["Fe", "2e", 0.591, 0.25, 0.3296], ["Fe", "2e", 0.912, 0.25, 0.6657], ["O", "2e", 0.275, 0.25, 0.4964], ["O", "2e", 0.5671, 0.25, 0.7981], ["O", "2e", 0.9082, 0.25, 0.2096]], "relaxed_in": "r²SCAN+U (U = 2.5 eV on Fe)", "starting_structure": "a calculated one from the Materials Project"}, "ground_state": {"method": "r²SCAN+U", "program": "dft", "energy_above_hull_meV_per_atom": 15, "band_gap_eV": 0.74, "magnetic_order": "ferrimagnetic"}, "notes_on_the_results": {"notes": ["The valence top is in the majority spin, and the conduction bottom in the other.", "The remaining notes are on the crystal's structure and ground state.", "The crystal's relaxation began in space group P-3m1 with 6 atoms in the primitive cell, and didn't keep that symmetry.", "The lowest calculated mixture of competing phases rests on the fitted energy of Fe, with which that metal's compounds are usually off by 0.1 eV for each of its atoms, and seldom by over 0.3. Alloys and other metal-rich compounds of Fe are left out in r²SCAN+U, and one of them might lower the mixture.", "Against the structure on which the magnetic orders were first compared, the lowest one's relaxation strains the crystal by up to 2.0% and shifts atoms by up to 0.21 Å."]}, "run_times": {"this_property": ["HSE06 single point with band energies (12 atoms, 72 k-points, bands at 7 k-points, spin-polarised): 53 s on 16 vCPUs (AMD EPYC).", "PBEsol+U single point, 2 runs (12 atoms, 30 k-points, spin-polarised): 6 to 8 s each on 4 vCPUs (AMD EPYC).", "PBEsol+U search for the lowest filling of the orbitals (12 atoms, 30 k-points, spin-polarised, light settings): 52 s on 4 vCPUs (AMD EPYC).", "HSE06 single point with band energies (12 atoms, 72 k-points, bands at 7 k-points, spin-polarised): 4.0 min on 16 vCPUs (AMD EPYC).", "Together these used 83 vCPU-minutes."]}}